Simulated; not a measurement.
{"formula": "Sr5Au2", "space_group": "C2/c", "property": "orbital make-up of the electronic states", "method": {"name": "r²SCAN, with Löwdin's projections of the states", "program": "our DFT code", "known_error": "In our tests on 61 crystals, our DFT code and VASP agreed within 0.05 eV on a centre and 1 point on a share nine times in ten, but another choice of orbitals often changes a share by 10 to 60% of itself, and typically moves a centre by 0.1 eV, or by 0.3 for an early metal's d and 0.7 for a metal's p."}, "notes": ["Our DFT code projects the states on free atoms' orbitals, made orthogonal by Löwdin's method, and our own script averages over energy, so counts and shares are approximate.", "A shell's centre is the mean energy of the middle 80% of its filled states, over all its element's atoms, and its marks are the means around their 10% and 90% points. Its count includes its share of the bonds, so a formally empty shell has one too.", "Energies are from the Fermi level, and states are counted down to −12 eV. A shell may have gaps between its marks, so its centre is a mean and needn't be a level. Weight in a distant band can pull a mark far out, and the centre too.", "Densities of states are of both spins, and are converged to about 5%, except beside narrow peaks and in dips. Those at the Fermi level are averaged over about 0.1 eV, so beside a steep edge they take in its tail.", "The rest of the states lies in shells that aren't named, such as most elements' outer s, or in no orbital, as between the atoms. Most metals' empty p shells aren't projected on, so their neighbours' counts and shares take in part of that weight.", "The empty d shell of Sr is projected on for the shares, and not for the counts.", "The d shell of Sr is wide enough to take in part of the neighbours' states, so its weight at the Fermi level can be too high.", "These states are calculated without spin–orbit coupling, which would split Au 5d."], "values": {"filled_shells": {"Au 5d": {"electrons_per_atom": 9.9, "centre_eV": -4.72, "lower_mark_eV": -4.8, "upper_mark_eV": -4.6}}, "states_at_the_fermi_level_per_eV_per_atom": 0.82, "mean_states_per_eV_per_atom_in_ranges_from_the_fermi_level": {"−1.5 to 0 eV": 0.51, "−0.3 to 0 eV": 0.74, "0 to 0.3 eV": 0.94, "0 to 1.5 eV": 1.13}, "shares_at_the_fermi_level_percent": {"Sr 4d": 69, "Au 5d": 1, "the rest": 30}, "states_at_the_fermi_level_per_eV_per_atom_of_its_element": {"Sr 4d": 0.79, "Au 5d": 0.036}}, "structure": {"cell": {"a": 18.3, "b": 7.403, "c": 8.189, "beta": 97.64}, "sites": [["Sr", "4e", 0, 0.0697, 0.25], ["Sr", "8f", 0.0937, 0.4067, 0.9156], ["Sr", "8f", 0.2144, 0.0793, 0.3158], ["Au", "8f", 0.112, 0.2052, 0.5837]], "relaxed_in": "r²SCAN", "starting_structure": "a calculated one, made by putting other elements into a structure from the Materials Project or the Crystallography Open Database and relaxing it with the learned potential PET-OMat"}, "ground_state": {"method": "r²SCAN", "program": "our DFT code", "energy_above_hull_meV_per_atom": 0, "magnetic_order": "none"}, "notes_on_the_results": {"notes": ["Within 1.5 eV of the Fermi level the density of states, per eV and atom and averaged over about 0.1 eV, is highest (1.45) at +0.55 eV. Within 1.5 eV of the Fermi level it is lowest (0.35) at −0.70 eV."]}, "run_times": {"this_property": ["Our DFT code, r²SCAN single point with density of states, 2 runs (14 atoms, 5×5×5 k-mesh, 800-point k-mesh for the density of states): 96 s to 1.7 min each on 16 vCPUs (AMD EPYC).", "Of these, the runs added for the analysis of the shells (methods run: r²SCAN) used 27 vCPU-minutes.", "Of these, the runs added for the analysis of the Fermi level (methods run: r²SCAN) used 26 vCPU-minutes.", "A calculation may also rest on runs that weren't added for it."]}}